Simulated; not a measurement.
{"formula": "C38H32F2N2Si2", "space_group": "P-1", "property": "relaxed structure and formation energy", "method": {"name": "r²SCAN+rVV10", "program": "dft", "known_error": "On molecular and organic crystals with hydrogen in our tests, none with a Hubbard U, it put 14 formation energies 0.1 eV per atom below their measured enthalpies, and made volumes 5% too small, on average. Its competing phases and elements may have used any of our builds. Put on one zero, their energies agreed within 0.13 meV per atom in nine of ten, but about one magnetic run in fifty ended in another state."}, "notes": ["The hull is built from a list of measured and predicted phases of these elements, in the same method. Most of those were relaxed by a learned potential and then loosely by DFT, which in a few left the potential's cell as it was.", "The formation energy leaves out zero-point energy, which matters with so much hydrogen.", "The cohesive energy is relative to free atoms, and not to free molecules.", "An organic compound can lie far above the hull and still keep, since its bonds change only over high barriers.", "The groups are judged by their atoms' distances, and leave out bonds to metals.", "A label such as H1 counts that element's sites, in the structure's order.", "The formation energy is relative to N₂ molecules, H₂ molecules, diamond Si, graphite and F₂ molecules.", "Our list of phases has no other structure of this formula, so none was compared.", "In a crystal of molecules, the gap in r²SCAN+rVV10 was typically 35 to 45% narrower than by G₀W₀ in our tests."], "values": {"formation_energy_eV_per_atom": -0.096, "energy_above_hull_meV_per_atom": 215, "cohesive_energy_eV_per_atom": 5.21, "band_gap_eV": 2.19, "gap_is_direct": false, "least_direct_gap_eV": 2.23, "density_g_per_cm3": 1.39, "volume_Å3_per_atom": 9.61, "magnetic_order": "none", "covalent_groups_of_non_metals_per_formula_unit": {"C38H32F2N2Si2": 1}, "dimensions_of_bonding": 0, "is_polar": false, "nearest_neighbours_Å": {"H–C": 1.08, "N–N": 1.26, "C–C": 1.38, "Si–F": 1.62}, "neighbours": {"N": "1 N at 1.26 Å and 1 C at 1.40 Å (N–N–C 116°)", "H1, H2, H3, H4, H5, H6, H7, H8, H9, H10, H11, H12, H13, H14, H15 and H16": "1 C at 1.08 to 1.09 Å", "Si": "1 F at 1.62 Å and 3 C (2 at 1.86 and 1 at 1.87 Å) [SiFC₃ tetrahedron, angles 103 to 115°]", "C1, C2, C3, C4, C5, C7, C10, C13, C14, C16, C17, C18 and C19": "1 H at 1.08 to 1.09 Å and 2 C at 1.38 to 1.40 Å (C–C–C 119 to 122°)", "C6": "2 C at 1.40 and 1.41 Å and 1 N at 1.40 Å", "C8, C11 and C15": "2 C at 1.40 to 1.41 Å (118° apart) and 1 Si at 1.86 to 1.87 Å", "C9": "3 C (2 at 1.40 and 1 at 1.49 Å)", "C12": "3 H at 1.09 Å and 1 C at 1.49 Å", "F": "1 Si at 1.62 Å"}, "lowest_mixture_of_other_formulas": [{"formula": "CH4", "space_group": "I-43m", "share_of_atoms": 0.526, "formation_energy_eV_per_atom": -0.258, "structure_is_from": "the Materials Project"}, {"formula": "C", "share_of_atoms": 0.395}, {"formula": "SiNF", "space_group": "Pca2_1", "share_of_atoms": 0.079, "formation_energy_eV_per_atom": -2.227, "structure_is_from": "our own calculations"}], "energy_above_that_mixture_meV_per_atom": 215}, "structure": {"cell": {"a": 7.775, "b": 8.803, "c": 11.21, "alpha": 94.01, "beta": 105.1, "gamma": 97.41}, "sites": [["N", "2i", 0.0475, 0.0517, 0.0414], ["H", "2i", 0.0215, 0.5798, 0.2323], ["H", "2i", 0.0204, 0.9516, 0.7423], ["H", "2i", 0.1105, 0.841, 0.1768], ["H", "2i", 0.121, 0.7467, 0.4145], ["H", "2i", 0.1452, 0.4554, 0.6128], ["H", "2i", 0.1353, 0.6836, 0.8374], ["H", "2i", 0.2032, 0.9486, 0.5938], ["H", "2i", 0.3044, 0.7258, 0.9813], ["H", "2i", 0.3289, 0.4526, 0.4658], ["H", "2i", 0.351, 0.6355, 0.8499], ["H", "2i", 0.3321, 0.9973, 0.4119], ["H", "2i", 0.381, 0.5245, 0.1157], ["H", "2i", 0.3499, 0.1534, 0.8962], ["H", "2i", 0.3798, 0.3205, 0.7321], ["H", "2i", 0.461, 0.7551, 0.4219], ["H", "2i", 0.4788, 0.9116, 0.9072], ["Si", "2i", 0.3205, 0.2448, 0.2466], ["C", "2i", -0.0003, 0.2382, 0.8853], ["C", "2i", 0.0169, 0.138, 0.3354], ["C", "2i", 0.0404, 0.7471, 0.4803], ["C", "2i", 0.0505, 0.3835, 0.8549], ["C", "2i", 0.0871, 0.8603, 0.5809], ["C", "2i", 0.0882, 0.1953, 1.0006], ["C", "2i", 0.1089, 0.3654, 0.5356], ["C", "2i", 0.1688, 0.2499, 0.3502], ["C", "2i", 0.1913, 0.4869, 0.9359], ["C", "2i", 0.2122, 0.3643, 0.4513], ["C", "2i", 0.2245, 0.2984, 0.0868], ["C", "2i", 0.2478, 0.6417, 0.8997], ["C", "2i", 0.2757, 0.4424, 0.0514], ["C", "2i", 0.4017, 0.9652, 0.344], ["C", "2i", 0.4173, 0.0619, 0.252], ["C", "2i", 0.4202, 0.1201, 0.8291], ["C", "2i", 0.4372, 0.2146, 0.737], ["C", "2i", 0.4733, 0.8281, 0.3495], ["C", "2i", 0.5073, 0.0164, 0.1654], ["F", "2i", 0.4844, 0.3848, 0.3076]], "relaxed_in": "r²SCAN+rVV10", "before_relaxation": {"source": "a measured one from the Crystallography Open Database", "space_group": "P-1", "cell": {"a": 7.916, "b": 8.961, "c": 11.39, "alpha": 92.72, "beta": 105.39, "gamma": 97.94}, "sites": [["N", "2i", 0.0466, 0.0493, 0.0412], ["H", "2i", 0.0015, 0.5905, 0.2223], ["H", "2i", 0.0141, 0.9382, 0.7348], ["H", "2i", 0.0852, 0.8316, 0.1707], ["H", "2i", 0.1069, 0.7454, 0.4347], ["H", "2i", 0.1457, 0.4369, 0.5913], ["H", "2i", 0.1466, 0.6718, 0.8473], ["H", "2i", 0.188, 0.9288, 0.5994], ["H", "2i", 0.3004, 0.7053, 0.9733], ["H", "2i", 0.3157, 0.4336, 0.4529], ["H", "2i", 0.339, 0.6299, 0.8548], ["H", "2i", 0.3406, 0.9917, 0.4013], ["H", "2i", 0.3669, 0.5037, 0.1055], ["H", "2i", 0.368, 0.1469, 0.8844], ["H", "2i", 0.398, 0.3034, 0.7306], ["H", "2i", 0.4549, 0.7661, 0.4115], ["H", "2i", 0.4914, 0.9238, 0.8985], ["Si", "2i", 0.3202, 0.2399, 0.2435], ["C", "2i", 0.0062, 0.2367, 0.8854], ["C", "2i", 0.0189, 0.1387, 0.331], ["C", "2i", 0.0371, 0.7469, 0.4908], ["C", "2i", 0.0571, 0.3794, 0.855], ["C", "2i", 0.0841, 0.8562, 0.5879], ["C", "2i", 0.0904, 0.1933, 0.9999], ["C", "2i", 0.1129, 0.3611, 0.5246], ["C", "2i", 0.1716, 0.2464, 0.3454], ["C", "2i", 0.1932, 0.4809, 0.9351], ["C", "2i", 0.2148, 0.3581, 0.4426], ["C", "2i", 0.2236, 0.2929, 0.0849], ["C", "2i", 0.2497, 0.6354, 0.8995], ["C", "2i", 0.2745, 0.4355, 0.05], ["C", "2i", 0.3985, 0.9638, 0.3423], ["C", "2i", 0.4125, 0.0592, 0.2505], ["C", "2i", 0.4287, 0.1194, 0.827], ["C", "2i", 0.4458, 0.2116, 0.7356], ["C", "2i", 0.4672, 0.8299, 0.3491], ["C", "2i", 0.4989, 0.0143, 0.1656], ["F", "2i", 0.4826, 0.3745, 0.3012]]}}, "measured": ["Measured at 120 K: a = 7.916 Å, b = 8.961 Å, c = 11.390 Å, α = 92.72°, β = 105.39° and γ = 97.94° (Journal of Organic Chemistry, 2008; COD 4023788). The relaxed volume is 5.0% smaller. In the measured cell, the relaxed fractional coordinates put every atom but H within 0.15 Å of its measured place, and every H within 0.29 Å. A measured place of H is often rough, above all where it was found with X-rays, which hardly see H and put it too near the atom that it is bonded to."], "notes_on_the_results": {"notes": ["DFT reaches this structure both by itself and after a learned potential has taken the relaxation's first steps. No distortion of lower symmetry was looked for, except any that an order of spins or orbitals brings, so the crystal may be unstable against one.", "The strongest bonds, judged by their lengths, form separate H₃₂Si₂C₃₈N₂F₂ groups, and the shortest contact between those is H–H at 2.32 Å. Between atoms other than H it is C–C at 3.12 Å.", "No moments survive from a start with parallel spins.", "The band gap is indirect, from a point near k = (0.15, 0.13, 0.33) to the zone-boundary point k = (0.5, −0.5, 0). The least direct gap lies at the zone-boundary point k = (0.5, −0.5, 0). Here k is in the reciprocal axes of the conventional cell."]}, "run_times": {"relaxation_and_ground_state": ["The learned potential PET-MAD, first guess at the structure, which DFT may not use (76 atoms): 63 s on 4 vCPUs (AMD EPYC).", "r²SCAN+rVV10 single point, 2 runs (76 atoms, 12 k-points, spin-polarised): 14 to 19 s each on 16 vCPUs (AMD EPYC).", "r²SCAN+rVV10 relaxation, 3 runs (76 atoms): from 27 s (60 k-points, 2 steps) to 39 s (12 k-points, 10 steps) on 16 vCPUs (AMD EPYC), summing to 1.7 min.", "r²SCAN+rVV10 single point with band energies, 2 runs (76 atoms, 12 k-points): 22 s (bands at 55 k-points) and 27 s (bands at 81 k-points) on 16 vCPUs (AMD EPYC).", "Together these used 54 vCPU-minutes."]}}